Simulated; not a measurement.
{"formula": "CaCr2F12", "space_group": "P-1", "property": "phonon spectrum", "method": {"name": "harmonic phonons by finite displacements in r²SCAN+U+rVV10", "program": "Our DFT code for the forces and phonopy 4.13 for the interpolation, with our own scripts for the force constants and sums", "known_error": "In our tests of r²SCAN, 11 of 136 crystals with a measured structure had an imaginary mode, and in 7 crystals whose lowest mode was at 20i to 73i cm⁻¹, VASP's lay within 9 cm⁻¹ of it."}, "notes": ["The LO–TO splitting is from Born charges and ε∞ found by perturbation theory in our DFT code with PBEsol+U, on the crystal as relaxed in PBEsol+U, with a U of 2.8 eV on Cr, so the longitudinal modes and the highest frequency are less sure than the rest.", "The optical frequencies at Γ are without the shift of the longitudinal modes.", "The zone's boundary is listed only where a wave doubles the cell.", "The dispersion's lines are in the reciprocal axes of the conventional cell, and run from Γ up to the wave that doubles the primitive cell. A point with * is interpolated, which is least sure for the lowest branches, and can make a real mode imaginary. At ζ = 0 the longitudinal modes have their shift for that direction. On a superlattice under 10 Å across, a low mode with * can be off by half or more, as one was in our test of HfVGe. Here the interpolation may well make the lowest modes too soft.", "A negative frequency is an imaginary one.", "Wavevectors q are in the reciprocal axes of the conventional cell.", "The remaining notes are on the crystal's structure and ground state.", "In our tests on five chlorides and bromides, the gap in r²SCAN with a U was up to 1.5 eV too narrow. We have tested no fluoride, whose gap may be several eV too narrow.", "r²SCAN+U+rVV10 can choose the wrong magnetic order, or give one to a crystal that really has none."], "caution": "Some of these results are doubtful; see the notes after them.", "structure": {"cell": {"a": 4.861, "b": 5.341, "c": 8.671, "alpha": 74.8, "beta": 90.55, "gamma": 64.96}, "sites": [["Ca", "1a", 0, 0, 0], ["Cr", "2i", 0.2441, 0.5215, 0.7241], ["F", "2i", 0.0161, 0.2752, 0.1542], ["F", "2i", -0.0031, 0.7358, 0.549], ["F", "2i", 0.0424, 0.2988, 0.7719], ["F", "2i", 0.4161, 0.7449, 0.7138], ["F", "2i", 0.4871, 0.2878, 0.6303], ["F", "2i", 0.5042, 0.718, 0.0821]], "relaxed_in": "r²SCAN+U+rVV10 (U = 1 eV on Cr)", "starting_structure": "a calculated one from the Materials Project"}, "values": {"has_imaginary_modes": null, "highest_frequency_cm-1": 793, "optical_frequencies_at_gamma_cm-1": [43, 65, 66, 74, 80, 81, 112, 117, 148, 151, 161, 178, 191, 201, 209, 219, 247, 260, 300, 305, 313, 321, 328, 329, 333, 342, 346, 350, 373, 380, 441, 442, 479, 491, 595, 641, 699, 702, 704, 707, 726, 769], "highest_longitudinal_frequency_at_gamma_cm-1": 793, "frequencies_at_zone_boundary_cm-1": {"q = (1/2, 1/2, 1/2)": [-14, 46, 49, 54, 63, 64, 72, 87, 90, 105, 112, 137, 157, 182, 183, 189, 201, 213, 221, 247, 253, 302, 311, 313, 318, 326, 331, 333, 345, 346, 361, 368, 388, 462, 469, 482, 520, 605, 625, 697, 715, 724, 726, 753, 770], "q = (1/2, 0, 0)": [-7, 41, 51, 58, 60, 65, 67, 77, 91, 109, 118, 137, 150, 173, 182, 191, 196, 214, 217, 246, 250, 303, 309, 312, 318, 329, 331, 332, 344, 346, 371, 372, 381, 438, 443, 495, 515, 613, 626, 704, 709, 732, 735, 751, 751], "q = (1/2, 1/2, 0)": [16, 47, 47, 56, 66, 69, 72, 74, 82, 111, 128, 132, 152, 169, 189, 191, 205, 217, 219, 239, 255, 308, 313, 313, 315, 326, 328, 332, 344, 350, 363, 368, 387, 458, 471, 482, 521, 609, 624, 699, 716, 734, 734, 745, 758], "q = (0, 0, 1/2)": [20, 29, 50, 54, 59, 63, 72, 83, 86, 97, 112, 137, 150, 175, 180, 188, 193, 210, 222, 247, 279, 300, 304, 316, 319, 321, 329, 331, 346, 353, 360, 373, 381, 436, 447, 492, 492, 639, 643, 700, 704, 705, 708, 771, 774], "q = (0, 1/2, 1/2)": [32, 41, 51, 54, 66, 67, 68, 73, 81, 106, 115, 142, 157, 169, 182, 183, 196, 208, 218, 248, 268, 303, 311, 316, 316, 329, 332, 334, 345, 346, 358, 364, 391, 441, 462, 475, 519, 602, 617, 702, 704, 734, 735, 756, 770], "q = (1/2, 0, 1/2)": [42, 49, 50, 57, 58, 66, 68, 76, 86, 100, 124, 135, 149, 171, 182, 183, 198, 212, 217, 249, 256, 303, 310, 312, 318, 324, 329, 331, 342, 353, 371, 373, 381, 438, 448, 495, 514, 611, 625, 704, 710, 720, 730, 748, 763], "q = (0, 1/2, 0)": [45, 46, 49, 50, 57, 69, 73, 79, 84, 101, 119, 128, 154, 171, 178, 188, 198, 208, 227, 249, 264, 303, 311, 315, 318, 322, 332, 332, 340, 354, 359, 364, 391, 431, 468, 475, 524, 603, 612, 698, 704, 722, 726, 756, 787]}, "dispersion_cm-1": {"(ζ, 0, 0)": {"ζ = 0": [0, 0, 0, 45, 65, 67, 74, 80, 81, 112, 117, 151, 151, 161, 185, 191, 201, 219, 224, 250, 261, 300, 305, 313, 321, 328, 333, 335, 342, 346, 355, 373, 384, 441, 442, 491, 526, 603, 641, 702, 704, 706, 725, 769, 779], "ζ = 1/4*": [19, 28, 44, 53, 57, 69, 74, 78, 89, 111, 116, 136, 152, 168, 181, 194, 198, 205, 239, 242, 252, 303, 308, 312, 319, 327, 331, 338, 339, 346, 362, 375, 382, 440, 443, 489, 525, 608, 635, 704, 708, 719, 727, 754, 770], "ζ = 1/2": [-7, 41, 51, 58, 60, 65, 67, 77, 91, 109, 118, 137, 150, 173, 182, 191, 196, 214, 217, 246, 250, 303, 309, 312, 318, 329, 331, 332, 344, 346, 371, 372, 381, 438, 443, 495, 515, 613, 626, 704, 709, 732, 735, 751, 751]}, "(0, ζ, 0)": {"ζ = 0": [0, 0, 0, 47, 65, 66, 74, 81, 81, 112, 117, 151, 152, 161, 183, 191, 201, 210, 219, 252, 280, 300, 310, 316, 321, 328, 332, 333, 343, 346, 354, 373, 381, 442, 459, 491, 499, 600, 641, 699, 702, 704, 723, 769, 793], "ζ = 1/4*": [24, 31, 50, 60, 61, 65, 71, 82, 85, 103, 119, 130, 158, 169, 181, 191, 197, 210, 216, 251, 277, 304, 309, 314, 320, 322, 331, 333, 341, 352, 357, 370, 385, 436, 465, 482, 509, 602, 629, 696, 704, 719, 725, 759, 790], "ζ = 1/2": [45, 46, 49, 50, 57, 69, 73, 79, 84, 101, 119, 128, 154, 171, 178, 188, 198, 208, 227, 249, 264, 303, 311, 315, 318, 322, 332, 332, 340, 354, 359, 364, 391, 431, 468, 475, 524, 603, 612, 698, 704, 722, 726, 756, 787]}, "(0, 0, ζ)": {"ζ = 0": [0, 0, 0, 45, 65, 66, 74, 81, 81, 112, 117, 148, 151, 166, 179, 191, 201, 210, 219, 248, 268, 300, 305, 313, 321, 328, 329, 333, 346, 350, 360, 373, 383, 441, 442, 490, 491, 641, 646, 701, 702, 704, 709, 769, 777], "ζ = 1/4*": [16, 21, 31, 48, 59, 70, 74, 78, 84, 107, 112, 144, 150, 172, 177, 191, 196, 210, 220, 247, 273, 300, 305, 315, 320, 325, 329, 332, 346, 352, 360, 373, 382, 438, 446, 491, 492, 640, 644, 700, 703, 705, 708, 769, 776], "ζ = 1/2": [20, 29, 50, 54, 59, 63, 72, 83, 86, 97, 112, 137, 150, 175, 180, 188, 193, 210, 222, 247, 279, 300, 304, 316, 319, 321, 329, 331, 346, 353, 360, 373, 381, 436, 447, 492, 492, 639, 643, 700, 704, 705, 708, 771, 774]}}, "density_of_states": {"bin_width_cm-1": 40, "percent_of_modes": [3, 14, 7, 4, 9, 5, 4, 9, 12, 6, 1, 4, 3, 1, 0, 4, 0, 5, 6, 2], "percent_imaginary": 0.5}, "mean_frequency_cm-1": null, "zero_point_energy_meV_per_atom": null, "vibrational_entropy_J_per_K_mol_atoms": null, "isochoric_heat_capacity_J_per_K_mol_atoms": null}, "ground_state": {"method": "r²SCAN+U+rVV10", "program": "our DFT code", "energy_above_hull_meV_per_atom": 0, "magnetic_order": "ferromagnetic", "kind_of_order_is_decided_in_this_method": false}, "notes_on_the_results": {"notes": ["The force constants are from frozen waves at 8 distinct wavevectors, on a superlattice that is at least 9 Å across. One more wave was calculated, where the interpolation was imaginary. One further wave was calculated apart, and the interpolation doesn't use it.", "It isn't settled whether any mode is imaginary. The lowest calculated mode is 14i cm⁻¹ at q = (1/2, 1/2, 1/2). That mode's stiffness is within the calculation's noise of zero. It has 62% of its kinetic energy on F, 26% on Ca and 12% on Cr.", "The sums over the modes don't count as values, since they need every mode to be real, which is in doubt. With every imaginary mode, which is 0.5% of all, taken as a real one of the same size, the sums over the zone give a mean frequency of 317 cm⁻¹, a zero-point energy of 59.0 meV per atom, and at 298 K an entropy of 25.3 and a heat capacity of 19.8 J/(K·mol of atoms). The lowest gap in the spectrum runs from 91 to 97 cm⁻¹.", "The forces are those of its calculated ferromagnetic order at 0 K.", "The remaining notes are on the crystal's structure and ground state.", "The magnetic order is undecided, since the lowest states are too close to rank with confidence."]}, "run_times": {"this_property": ["Our DFT code, r²SCAN+U+rVV10 single point, 265 runs (spin-polarised): from 43 s (15 atoms, 384 k-points) to 16 min (90 atoms, 60 k-points) on 16 vCPUs, summing to 14 h.", "Our DFT code, PBEsol+U single point, 4 runs (15 atoms, spin-polarised): from 11 s (24 k-points, light settings) to 18 s (60 k-points) on 4 vCPUs (AMD EPYC), summing to 56 s.", "Our DFT code, PBEsol+U single point (15 atoms, 192 k-points, spin-polarised): 20 s on 16 vCPUs (AMD EPYC).", "Our DFT code, PBEsol+U search for the lowest filling of the orbitals, 2 runs (15 atoms, spin-polarised, light settings): 9 s (12 k-points) and 90 s (18 k-points) on 4 vCPUs (AMD EPYC).", "Our DFT code, PBEsol+U relaxation, 3 runs (15 atoms, spin-polarised): from 18 s (90 k-points, 2 steps) to 73 s (108 k-points, 17 steps) on 16 vCPUs (AMD EPYC), summing to 1.9 min.", "Our DFT code, PBEsol+U single point with band energies, 2 runs (15 atoms, 168 k-points, spin-polarised): 18 s (bands at 29 k-points) and 42 s (bands at 286 k-points) on 16 vCPUs (AMD EPYC).", "Our DFT code, PBEsol+U DFPT permittivity and Born charges with their ground state (15 atoms, 108 k-points, further k-points of its own for the field's response, spin-polarised): 1.8 min on 16 vCPUs (AMD EPYC).", "phonopy, phonon spectrum and thermal properties from given force constants (15 atoms): 8 s on 4 vCPUs (AMD EPYC).", "phonopy, phonon density of states from given force constants (15 atoms): 5 s on 4 vCPUs (AMD EPYC).", "phonopy, phonon dispersion from given force constants (15 atoms): 2 s on 4 vCPUs (AMD EPYC).", "Together these used 220 vCPU-hours."]}}